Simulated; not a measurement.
{"material": "amorphous As₂₇Te₇₃", "family": "chalcogenide glasses", "design": {"Ge": 0, "As": 27, "Sb": 0, "Si": 0, "Ga": 0, "chalcogens": {"Te": 100}}, "nominal_atomic_percent": {"As": 27, "Te": 73.0}, "method": "A learned potential (a NEP fitted to r²SCAN-D3) cooled 16 melts of about 400 atoms from 1400 K at 0.5 K/ps in LAMMPS. The melts were cooled under 0.1 GPa, which was then released. The densities and neighbours are the potential's, at 300 K, over the 16 that stayed amorphous. The mean coordination counts an atom's neighbours, which lie within 1.18 times the sum of the covalent radii. The neighbours are counted in the same way. The rest are means over small cells, which the potential quenched faster. r²SCAN-D3 in the DFT code relaxed the atoms without spin, in a cell whose volume the potential had set, and HSE06 was run on the result. A gap lies between a cell's highest filled and lowest empty levels at Γ. The gap without tail states leaves about four orbitals per hundred atoms out of each band. The formation energy is from the elements' crystals, with no correction. The quench is many orders of magnitude faster than any real melt's, and the glass has no hydrogen or pores, so a deposited film may be denser or lighter. This composition may crystallise or unmix when it is really melted. In tests r²SCAN-D3 lowered the potential's resting cells by 20 to 75 meV/atom, so the potential's structures are approximate.", "check_against_measurements": {"summary": "This method's density was compared with 44 bulk chalcogenide glasses. It was 5% low on average and 12% low at worst, and a change between any two was off by 4.4% (root mean square). Between like glasses of one series it did no better than keeping the volume of an atom constant. The error follows the composition, for a reason that is unchecked. Ge–As–Se glasses with at most 25% Ge and at least 60% Se were 6 to 10% too light and GeS₂ 12%, while selenides with 33 to 40% Ge were within 2%, glasses with Ga within about 3%, and tellurides 0 to 5% too light. The number density is the same quantity over the known mean mass, so it has the same errors. No deposited film was compared, and nor was any gap, formation energy or coordination number.", "properties": {"density": {"bar": "met", "least_change_taken_as_resolved": "13%"}, "number density": {"bar": "met", "least_change_taken_as_resolved": "13%"}}}, "density_g_per_cm3": {"mean": 5.609, "standard_error": 0.005}, "atoms_per_nm3": {"mean": 29.792, "standard_error": 0.028}, "mean_coordination": {"mean": 2.554, "standard_error": 0.01}, "formation_energy_ev_per_atom": {"mean": 0.115, "standard_error": 0.003}, "r2scan_gap_ev": {"mean": 0.422, "standard_error": 0.076}, "r2scan_gap_without_tail_states_ev": {"mean": 0.896, "standard_error": 0.027}, "hse06_gap_ev": {"mean": 0.612, "standard_error": 0.109}, "hse06_gap_without_tail_states_ev": {"mean": 1.202, "standard_error": 0.04}, "each_glass_density_g_per_cm3": [5.612, 5.62, 5.592, 5.598, 5.597, 5.636, 5.573, 5.611, 5.607, 5.641, 5.62, 5.61, 5.625, 5.574, 5.637, 5.589], "neighbours": {"As": {"As": {"number": 0.969, "distance_angstrom": 2.517}, "Te": {"number": 2.086, "distance_angstrom": 2.685}}, "Te": {"As": {"number": 0.771, "distance_angstrom": 2.685}, "Te": {"number": 1.597, "distance_angstrom": 2.928}}}, "small_cells": {"asked": 6, "relaxed": 6, "with_hse06": 6, "whose_relaxation_ended_early": 0, "with_crystalline_order": 0}, "run_times": ["a learned potential's quench at 0.5 K/ps in LAMMPS, 4 melts to a run, 4 runs (400 atoms): 6,447 to 6,475 s each on 4 vCPUs (AMD EPYC).", "a learned potential's quench of 6 small cells in LAMMPS (81 atoms): 341 s on 4 vCPUs (AMD EPYC).", "r²SCAN-D3 relaxation, 6 runs (81 to 82 atoms): 204 to 555 s each on 16 vCPUs (AMD EPYC).", "r²SCAN-D3 single point, 6 runs (81 to 82 atoms): 10 to 21 s each on 16 vCPUs (AMD EPYC).", "HSE06 single point, 6 runs (81 to 82 atoms): 34 to 71 s each on 16 vCPUs (AMD EPYC, Intel Xeon)."]}